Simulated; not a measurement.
{"formula": "RePO5", "space_group": "C2/c", "property": "effective masses", "method": {"name": "r²SCAN without spin–orbit coupling or phonons, as the bare bands' conductivity masses, averaged over each edge's carriers at 300 K", "program": "The DFT code and BoltzTraP2 26.3.1", "known_error": "Our tests don't cover masses that fail their checks, or that are from a gap under 0.1 eV."}, "notes": ["Carrier masses, by BoltzTraP2 on the DFT code's bands in r²SCAN without spin–orbit coupling, whose gap is 0.08 eV. They are averaged over the carriers in all of a band edge's valleys at 300 K, with one relaxation time. Below, k is in the reciprocal axes of the conventional cell. The figures in these notes are only a guide, and aren't given as values.", "The remaining notes are on the crystal's structure and ground state.", "The magnetic orders were compared without spin–orbit coupling, which is strong on Re, and can change which is lowest.", "r²SCAN can choose the wrong magnetic order, or give one to a crystal that really has none."], "caution": "Some of these results are doubtful; see the notes after them.", "values": {"electron_mass_mₑ": null, "hole_mass_mₑ": null}, "structure": {"cell": {"a": 12.215, "b": 12.767, "c": 5.254, "beta": 90.1}, "sites": [["Re", "8f", 0.1489, 0.0971, 0.2526], ["P", "8f", 0.1187, 0.2718, 0.7712], ["O", "4e", 0, 0.0794, 0.25], ["O", "4e", 0, 0.6767, 0.25], ["O", "8f", 0.1299, 0.2291, 0.0397], ["O", "8f", 0.1294, 0.1903, 0.5671], ["O", "8f", 0.1679, 0.0142, 0.9729], ["O", "8f", 0.1931, 0.3661, 0.7315]], "relaxed_in": "r²SCAN", "starting_structure": "a calculated one from the Materials Project"}, "ground_state": {"method": "r²SCAN", "program": "dft", "energy_above_hull_meV_per_atom": 0, "magnetic_order": "antiferromagnetic"}, "notes_on_the_results": {"notes": ["Electrons, whose edge lies at the zone-boundary point k = (0, 1, 0): 2.11 mₑ at 32° from c, 3.12 along b and 4.00 at 8° from [101], with a harmonic mean of 2.87. Their density-of-states mass, with all bands and valleys, is 3.55 mₑ. At the edge's own wavevector, the next band of its spin lies 0.03 eV higher. Among the states within 0.1 eV of the edge, that vertical distance falls to about 0.01 eV.", "Holes, whose edge lies at the zone-boundary point k = (0, 1, 0.5): 0.40 mₑ along c, 19.8 along b and 20.6 along a, with a harmonic mean of 1.15. Their density-of-states mass, with all bands and valleys, is 3.43 mₑ. At the edge's own wavevector, the next band of its spin lies 0.06 eV lower. Among the states within 0.1 eV of the edge, that vertical distance falls to zero.", "With a gap under 0.1 eV the masses are unsure, since a slight error in the levels could close it, or change a light mass greatly.", "The remaining notes are on the crystal's structure and ground state.", "Without a U, the gap in r²SCAN of a compound with moments on an open d shell can be several times too narrow.", "Spin–orbit coupling takes the ground state's largest spin moment from 0.31 to 0.19 μB."]}, "run_times": {"this_property": ["r²SCAN single point with band energies, 7 runs (28 atoms, 216 k-points, spin-polarised): from 86 s (bands at 1 k-point) to 3.5 min (bands at 320 k-points) on 16 vCPUs (AMD EPYC), summing to 17 min.", "BoltzTraP2, band interpolation and Boltzmann transport (28 atoms, 12 bands, 574 irreducible k-points): 23 s on 4 vCPUs (AMD EPYC).", "Together these used 4.4 vCPU-hours."]}}